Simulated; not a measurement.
{"material": "amorphous Ge₂₃Ga₅Se₇₂", "nominal_atomic_percent": {"Ga": 5.0, "Ge": 23.0, "Se": 72.0}, "how_its_cells_were_made": "A learned potential (a NEP) cooled 6 melts of about 100 atoms (starting temperature 1200 K) at 0.7 K/ps, under 0.3 GPa, and another, PET-MAD, annealed them. VASP, in r²SCAN+rVV10 without spin, then relaxed each glass's atoms and volume at 0 K. The melts were cooled under a load, which was chosen to bring six trial glasses near their measured densities. So fast a quench leaves more disorder than a real glass has, and the composition may really crystallise or unmix.", "cell": "Number 4 of 6. One cell's values scatter about the glass's.", "atoms_in_the_cell": {"Ga": 6, "Ge": 23, "Se": 73}, "structure": {"method": "A learned potential's quench, last relaxed in r²SCAN+rVV10 by our DFT code.", "cubic_cell_side_angstrom": 14.632, "positions_angstrom": {"Ga": [[2.19, 7.34, 7.71], [12.94, 2.77, 5.61], [2.74, 11.75, 4.43], [0.18, 8.11, 4.83], [0.14, 3.69, 2.54], [11.91, 14.18, 10.2]], "Ge": [[12.18, 14.52, 6.39], [2.28, 9.43, 9.97], [0.02, 11.68, 11.41], [1.8, 2.85, 12.11], [8.99, 11.81, 10.31], [5.25, 14.39, 3.87], [13.45, 10.9, 2.82], [12.15, 2.47, 1.58], [8.64, 8.53, 9.47], [3.59, 14.02, 7.01], [7.33, 4.77, 4.93], [3.53, 1.62, 9.15], [7.64, 8.53, 0.77], [6.98, 1.35, 10.59], [7.46, 5.2, 1.46], [7.92, 5.48, 7.84], [13.63, 4.77, 13.96], [12.37, 11.52, 13.95], [11.27, 13.54, 2.81], [1.26, 4.85, 5.58], [9.74, 2.33, 9.77], [5.03, 9.69, 2.66], [7.21, 1.97, 2.8]], "Se": [[14.31, 1.66, 1.31], [9.94, 7.88, 0.79], [1.79, 11.8, 13.03], [6.68, 12.44, 10.04], [1.48, 2.55, 9.8], [13.62, 13.25, 2.36], [5.29, 11.51, 1.12], [1.67, 7.1, 10.34], [6.63, 10.28, 14.13], [3.46, 1.93, 0.43], [2.78, 0.89, 13.06], [3.02, 5.23, 7.14], [3.94, 8.94, 8.44], [13.2, 9.8, 0.71], [8.29, 0.86, 8.64], [5.04, 2.16, 3.72], [8.58, 6.58, 5.86], [10.12, 4.37, 8.38], [10.1, 13.47, 11.56], [1.68, 6.52, 3.97], [13.82, 4.69, 6.73], [8.85, 3.2, 4.05], [10.84, 5.91, 10.12], [12.0, 1.92, 10.1], [12.41, 12.96, 8.23], [6.66, 6.57, 14.38], [14.06, 13.99, 11.57], [10.87, 1.84, 6.47], [5.22, 2.89, 10.23], [14.17, 0.73, 5.48], [1.79, 12.68, 6.37], [3.21, 10.12, 12.2], [3.68, 13.9, 9.38], [13.27, 6.87, 12.73], [12.69, 10.46, 11.84], [0.17, 8.39, 7.16], [6.4, 3.92, 6.97], [12.63, 7.87, 3.91], [6.46, 13.98, 11.79], [1.01, 10.17, 3.52], [7.19, 6.65, 9.74], [10.09, 11.62, 2.01], [3.33, 1.75, 6.81], [10.85, 7.83, 8.81], [9.53, 6.11, 2.3], [4.67, 3.67, 14.11], [4.36, 10.08, 4.86], [11.43, 3.96, 14.49], [12.44, 3.95, 3.48], [9.76, 11.34, 8.1], [3.85, 7.89, 1.67], [5.7, 13.51, 6.03], [7.53, 2.94, 0.64], [0.33, 5.56, 1.08], [0.76, 11.08, 9.29], [13.71, 13.57, 14.0], [8.52, 2.8, 11.73], [10.43, 0.83, 1.69], [10.83, 13.04, 5.07], [12.01, 10.07, 4.52], [5.8, 5.32, 3.22], [2.12, 8.19, 13.27], [13.96, 6.59, 10.53], [7.77, 10.0, 7.85], [7.33, 14.24, 2.69], [10.09, 12.1, 14.35], [8.96, 9.7, 11.51], [1.96, 8.98, 0.8], [3.42, 13.34, 2.75], [7.19, 8.85, 3.05], [2.96, 4.77, 12.87], [14.12, 3.04, 12.47], [1.66, 2.98, 4.2]]}}, "density": {"method": "The volume that VASP's r²SCAN+rVV10 gave after the learned potential's quench.", "known_error": "It was about 4% under the measured density in 32 chalcogenide glasses and films.", "g_per_cm3": 4.16}, "thermal_conductivity": {"method": "Calculated by the harmonic theory of Allen and Feldman, in r²SCAN+rVV10 without spin, by our plane-wave PAW DFT code. That relaxed the cell's atoms again at its volume, to 0.003 eV/Å, and found its force constants by perturbation theory, at 420 eV and Γ. They were interpolated to 4×4×4 wavevectors, with the long-ranged forces of the Born charges. A mode's diffusivity sums its couplings to the others by the heat flux, and we gave that sum's delta function a Gaussian's standard deviation of 0.4 meV, which is four spacings of the lower half of the modes. The modes have Bose–Einstein statistics, and the structure is frozen at every temperature. Anharmonicity, the long free paths of sound waves, any electrons' heat and a film's interfaces are left out.", "known_error": "It usually reads low, and it failed its check on changes. For about 35 chalcogenide glasses and films at room temperature, it gave a median of about 0.75 of the measured value, and 0.6 to 1.15 for eight in ten. Most bulk selenides read about 0.7, as did Ge₂Sb₂Te₅, the best-measured film, while one laboratory's films and two Te-rich glasses mostly read high. It followed the changes among bulk Ge–Ga–Se glasses, but among like tellurides it did worse than assuming none. Other temperatures are unchecked, and many such glasses soften or crystallise below 600 K.", "at_300_k_w_per_m_k": 0.143, "along_x_y_and_z_at_300_k_w_per_m_k": [0.102, 0.169, 0.159], "by_temperature_w_per_m_k": {"100 K": 0.125, "150 K": 0.135, "200 K": 0.14, "250 K": 0.142, "300 K": 0.143, "400 K": 0.145, "500 K": 0.146, "600 K": 0.146}}, "dielectric_response": {"method": "Perturbation theory in r²SCAN+rVV10 by our DFT code, on one shifted k-point, with the ions' part from the harmonic modes at Γ. One soft mode can dominate that part in a cell.", "known_error": "These weren't checked against measurements, and defect levels in a quenched cell's gap can inflate them. In 99 chalcogenide cells the electronic constant was a median 6% above that of a method in VASP, and the static one 9%.", "electronic_dielectric_constant": 6.13, "static_dielectric_constant": 8.71, "mean_born_charges_e": {"Ga": 2.38, "Ge": 2.3, "Se": -0.92}}, "run_times": ["r²SCAN+rVV10 relaxation, perturbation theory with a field and Allen–Feldman sums in our DFT code (102 atoms): 4,064 s on 16 vCPUs (AMD EPYC)."]}